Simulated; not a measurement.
{"film": "amorphous Ga–Zn oxide (Ga:Zn = 1:2)", "defect": "an oxygen vacancy", "method": "Plane-wave PAW DFT in VASP 6.6.1, with the potentials In_d, Ga_d_GW, Zn, O and H, at 450 eV, in a periodic amorphous cell of about 72 metal atoms, made self-consistent at the one k-point (¼, ¼, ¼). Each run begins with a rough one in PBEsol, which in a charged cell gives a BRMIX warning, as it starts from neutral atoms. Every run is a single point at a structure that r²SCAN relaxed in our DFT code, in a cell that a learned potential had quenched. A defect's structure is a minimum from a search about one site. It needn't be the lowest there, nor its charge the stable one. The cell has one defect for about 100 O, and a uniform background cancels any charge. Its O are matched to the perfect film's by the least movement, which also names any vacant site, and a distance from the defect is from the nearest of that site and its H. The O K edge is the absorption of X-rays by one O's 1s electron, in the dipole approximation, as the mean of three polarisations. The cell is made self-consistent, without spin, with a whole 1s electron or half of one taken from that O and from the cell, in the meta-GGA r²SCAN or LAK. With that density held, the empty levels are found at four special k-points. A line's energy is its level, plus the cost in total energy of the whole hole in the same functional, plus one constant for each method, which puts crystalline ZnO's highest peak at 537.6 eV, the median of seven published spectra, which span 1.1 eV. Lines are Gaussians, 1 eV wide at half height, and there are no vibrations or excitations of a second electron. Everything is for 528 to 548 eV. The edge is where the cross-section first reaches 0.25 Mb, the mean energy is weighted by it, and a peak is a maximum that stands out by 3% of the highest. An initial-state shift is the depth of r²SCAN's 1s level with no hole, less the mean in the perfect cell. For that, the levels of the half of the atoms that lie furthest from the defect are aligned with the perfect cell's. The O is the hydroxyl's, or at a vacancy the one within 4 Å whose level the vacancy changes most, up or down. It's compared with the O at the same site of the perfect film. A film's spectrum would be the mean over all its O. In, Ga and Zn count as bonded to O within 2.65, 2.35 and 2.5 Å, and to H within 2.45, 2.2 and 2.25, and H to O within 1.3.", "film's_making": "The film is modelled by 7 cubic, periodic and stoichiometric cells of 156 atoms, with no surface and no hydrogen of their own. A learned potential cooled each from a melt, at 30 K/ps from 1,900 to 700 K, at no pressure. Most compositions were cooled more slowly, but those like this one then tend to crystallise. 1 more of this film's cells was dropped for beginning to crystallise. r²SCAN relaxed the cells to zero pressure, though a cube keeps a shear stress of about 1 GPa, and aged them: it put a vacancy (neutral, and +2) or a proton at each O, or a hydride beside each metal atom, relaxed, undid that and relaxed again, and kept any form that was over 0.04 eV lower with no O–O or metal–metal bond. A wider search can still find lower ones. A sputtered or ALD film isn't made so, and its structure may differ.", "known_errors": "At three sites in r²SCAN with a whole hole, a 3×3×3 mesh in place of the four k-points changed the cross-section by 1% on average, and moved the edge and peaks by at most 0.1 eV, though a faint peak can come or go. No larger cell was tried, and no second code has repeated a spectrum.", "lab_check": "Six measured peaks of crystalline β-Ga₂O₃, In₂O₃ and Mg(OH)₂ were compared with our nearest ones. On the scale that we had fixed beforehand, from the highest peaks of ZnO and MgO, r²SCAN's with a whole hole were 1.0 eV off on average, or 30% of the peaks' spacing, which misses our bar of 15%. That matched different peaks of MgO, so after seeing the spectra we set the scale here on ZnO alone. On it the miss is 0.5 eV (15%) with a whole hole in either functional, which is no fresh test. Half a hole does as well on the oxides, but gives no separate first peak in the hydroxide. The heights weren't checked, and we found no measured spectrum of a film like these or of a defect.", "series": "O K edges: oxygen vacancies in amorphous Ga–Zn oxide (Ga:Zn = 1:2)", "cell": {"name": "cell 1, site 123", "atoms_with_no_defect": "Ga24 Zn48 O84", "side_Å": 12.56, "film's_density_g/cm³": 5.14}, "charge": "0", "metals_about_the_vacant_site_in_the_perfect_film": "GaZn3", "atoms_within_4_Å_of_the_defect_or_described_below,_by_their_numbers_in_this_cell,_xyz_in_Å": "the vacant site: 0.00 0.00 0.00; Zn 33: -1.06 -0.48 -0.98; Ga 15: 0.59 -1.32 0.80; Zn 59: -0.52 1.00 1.62; O 94: -0.01 -0.14 -2.55; O 116: 2.38 -0.71 1.10; O 93: -1.51 -0.46 2.33; O 133: -2.93 -0.04 -0.54; O 84: 1.12 -2.82 -0.27; Zn 66: 3.03 0.82 0.13; Zn 42: 1.13 1.34 -2.62; O 86: 0.72 2.37 1.97; O 115: 2.30 1.96 -1.17; O 128: -2.23 2.08 1.50; Zn 30: -3.07 -1.04 1.21; O 131: 0.48 -2.44 2.42; O 77: -1.50 -2.80 -1.58; Ga 23: 0.24 -3.48 -1.71; Zn 65: -1.34 3.66 0.89", "O": "atom 93", "is": "the most changed O within 4 Å", "neighbours_(and_how_many_O_each_metal_has)": "Ga at 1.83 Å (4 O), Zn at 1.90 Å (3 O), Zn at 2.01 Å (4 O)", "from_the_defect_Å": 2.82, "in_the_perfect_film": "Ga at 1.86 Å (4 O), Zn at 1.95 Å (4 O), Ga at 2.12 Å (5 O), Zn at 2.15 Å (4 O)", "moved_from_there_Å": 0.34, "initial-state_shift_in_r²SCAN_eV": -0.74, "of_which_the_change_from_the_perfect_film_eV": -0.59, "absorption_in_the_perfect_film": {"cross-section_in_Mb_at_every_0.5_eV_from_528_eV": {"r²SCAN, whole hole": "0.00 0.00 0.00 0.00 0.00 0.00 0.01 0.03 0.09 0.22 0.46 0.82 1.11 1.23 1.21 1.04 0.87 0.82 0.77 0.70 0.69 0.63 0.53 0.48 0.47 0.48 0.50 0.52 0.52 0.50 0.47 0.46 0.48 0.48 0.49 0.49 0.48 0.44 0.39 0.36 0.38", "r²SCAN, half a hole": "0.00 0.00 0.00 0.00 0.00 0.01 0.03 0.07 0.13 0.23 0.40 0.61 0.88 1.19 1.32 1.20 1.03 0.95 0.93 0.92 0.91 0.81 0.69 0.62 0.59 0.59 0.62 0.63 0.61 0.58 0.57 0.58 0.57 0.58 0.59 0.60 0.57 0.50 0.44 0.45 0.49", "LAK, whole hole": "0.00 0.00 0.00 0.00 0.00 0.00 0.01 0.04 0.11 0.25 0.49 0.83 1.10 1.23 1.16 0.96 0.81 0.78 0.72 0.65 0.63 0.58 0.50 0.46 0.44 0.46 0.50 0.53 0.51 0.48 0.45 0.45 0.47 0.48 0.48 0.47 0.47 0.42 0.37 0.35 0.37"}, "peaks_in_eV_(and_Mb)": {"r²SCAN, whole hole": "534.7 (1.24), 541.6 (0.52)", "r²SCAN, half a hole": "534.9 (1.32), 541.4 (0.63)", "LAK, whole hole": "534.6 (1.23), 541.5 (0.53)"}, "edge_eV": {"r²SCAN, whole hole": 532.58, "r²SCAN, half a hole": 532.57, "LAK, whole hole": 532.5}, "mean_energy_eV": {"r²SCAN, whole hole": 538.96, "r²SCAN, half a hole": 539.27, "LAK, whole hole": 538.93}}, "absorption_with_the_defect": {"cross-section_in_Mb_at_every_0.5_eV_from_528_eV": {"r²SCAN, whole hole": "0.00 0.00 0.00 0.00 0.01 0.03 0.09 0.23 0.36 0.39 0.43 0.59 0.84 0.95 0.89 0.87 0.86 0.76 0.68 0.72 0.71 0.63 0.58 0.59 0.61 0.61 0.57 0.51 0.47 0.42 0.45 0.47 0.44 0.43 0.45 0.46 0.46 0.43 0.38 0.37 0.40", "r²SCAN, half a hole": "0.00 0.00 0.00 0.01 0.04 0.08 0.17 0.29 0.36 0.37 0.41 0.58 0.78 0.84 0.91 1.02 0.93 0.81 0.82 0.87 0.86 0.78 0.73 0.73 0.76 0.78 0.71 0.62 0.54 0.55 0.57 0.54 0.51 0.52 0.54 0.55 0.54 0.47 0.43 0.45 0.47", "LAK, whole hole": "0.00 0.00 0.00 0.00 0.01 0.04 0.13 0.27 0.35 0.37 0.43 0.61 0.84 0.92 0.85 0.84 0.81 0.69 0.65 0.68 0.65 0.59 0.56 0.58 0.59 0.60 0.57 0.50 0.46 0.41 0.44 0.45 0.43 0.41 0.42 0.44 0.44 0.41 0.36 0.37 0.40"}, "peaks_in_eV_(and_Mb)": {"r²SCAN, whole hole": "534.5 (0.95), 537.7 (0.73), 540.2 (0.61), 543.4 (0.47), 545.6 (0.46)", "r²SCAN, half a hole": "535.5 (1.02), 537.7 (0.88), 540.4 (0.79), 542.9 (0.57), 545.6 (0.56)", "LAK, whole hole": "534.4 (0.92), 537.5 (0.68), 540.5 (0.60), 543.3 (0.45), 545.7 (0.44)"}, "edge_eV": {"r²SCAN, whole hole": 531.56, "r²SCAN, half a hole": 531.32, "LAK, whole hole": 531.44}, "mean_energy_eV": {"r²SCAN, whole hole": 538.95, "r²SCAN, half a hole": 539.17, "LAK, whole hole": 538.91}}, "change_from_the_perfect_film_eV": {"edge": {"r²SCAN, whole hole": -1.02, "r²SCAN, half a hole": -1.25, "LAK, whole hole": -1.06}, "mean energy": {"r²SCAN, whole hole": -0.02, "r²SCAN, half a hole": -0.11, "LAK, whole hole": -0.02}}, "run_times": ["r²SCAN ground state, with core levels and field gradients, in VASP, 2 runs (155 to 156 atoms): 458 to 588 s each on 16 vCPUs (AMD EPYC, Intel Xeon).", "r²SCAN single point with a core hole, and its absorption at that density, in VASP, 2 runs (155 to 156 atoms): 1,402 to 1,626 s each on 16 vCPUs (AMD EPYC, Intel Xeon).", "r²SCAN single point with half a core hole, and its absorption at that density, in VASP, 2 runs (155 to 156 atoms): 1,226 to 1,560 s each on 16 vCPUs (AMD EPYC, Intel Xeon).", "LAK single point with a core hole, and its absorption at that density, in VASP, 2 runs (155 to 156 atoms): 1,343 to 1,483 s each on 16 vCPUs (AMD EPYC, Intel Xeon).", "LAK ground state, with core levels and field gradients, in VASP, 2 runs (155 to 156 atoms): 677 to 1,001 s each on 16 vCPUs (AMD EPYC)."]}